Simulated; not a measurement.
{"material": "amorphous Mg₀.₇P₀.₃O₁.₄₅ on GaN", "family": "amorphous insulators on GaN and silicon carbide", "design": {"channel": "GaN", "host": "Mg", "guest": "P", "share": 0.3, "nitrogen": 0}, "what": "one periodic stack of amorphous Mg₀.₇P₀.₃O₁.₄₅ and GaN(0001), with two interfaces", "formula": "Ga120Mg37H18N120O86P16", "method": "Quenched from the melt with the learned potential PET-MAD, and partly relaxed in r²SCAN with the channel's inner planes held. The barriers use this stack's line-up, HSE06 edges for the channel, and dielectric-dependent PBE0 edges for the vibrating glass. The channel is two mirrored halves, whose backs are capped with hydrogen and face each other across a gap.", "check_against_measurements": {"summary": "Barriers for holes were compared with 18 photoemission values from three groups, mostly of simple oxides on GaN. A change of insulator within one group's values was 0.63 eV off, against 1.03 eV for predicting no change, but among the metal oxides alone it was hardly better than predicting no change. Barriers for electrons failed the same check (1.6 eV off, no better than no change), and oxynitrides, the interface's own dipole and the other properties are unchecked.", "properties": {"barrier for holes": {"bar": "missed, with an error in a change of 0.63 eV, where 0.5 was allowed and predicting no change gives 1.03", "least_change_taken_as_resolved": "0.65 eV"}}, "failed": {"barrier for electrons": "an error in a change of 1.63 eV, against a bar of 0.50 and 1.60 for predicting no change"}}, "known_limit": "Against 12 measured cases on GaN and SiC, ten of this method's conduction edges were within about 0.8 eV, as often high as low. MgO's was about 3 eV too low, and that of an oxide of Al and Ti 1.5 eV too high. So a change in the barrier for electrons between insulators was no better than predicting none.", "caveats": ["By our own rule, a cell is partly crystallised if its cations' strongest Bragg peak is over half a perfect crystal's. Glassy ones have 0.15 to 0.4 of it, and some lie between.", "The hybrid's gaps of these glasses can miss those of real films by about 2 eV either way. Silica's is 9.9 eV against a measured 8.9 (Afanas'ev and Stesmans, 2000), and MgO's barriers on GaN are 2.3 eV for holes and 0.1 for electrons, against a measured 1.2 and 2.8 (Supardan and colleagues, 2019)."], "why_null": "On GaN, this method put the conduction edge about 3 eV too low for MgO, and 1.5 eV too high for an oxide of Al and Ti, so it gives no barrier for electrons for insulators like those.", "against_photoemission": "This very pair wasn't compared. In the check's MgO on GaN, the insulator's conduction edge over the channel's valence edge is 2.91 eV below one group's measured value, and the barrier for holes is 1.12 eV above one group's measured value. This design may miss by another amount.", "quench_ps": 14.1, "partly_crystallised": false, "strongest_bragg_peak_of_the_cations": 0.172, "barriers_ev": {"electrons": null, "holes": 1.089}, "r2scan_gap_at_one_k_point_ev": 1.62, "largest_force_left_ev_angstrom": 0.031, "structure_from_learned_potential": {"lattice_angstrom": [[9.567, 5.524, 0.0], [-9.567, 5.524, 0.0], [0.0, 0.0, 47.663]], "sites_fractional": [["Ga", 0.0003, 0.4975, 0.588], ["Ga", 0.1695, 0.8403, 0.5894], ["Ga", 0.9999, 0.0016, 0.5894], ["Ga", 0.1692, 0.3327, 0.5848], ["Ga", 0.3358, 0.6703, 0.5816], ["Ga", 0.3348, 0.1693, 0.5852], ["Ga", 0.5035, 0.5011, 0.5848], ["Ga", 0.6712, 0.8346, 0.5931], ["Ga", 0.5014, 0.0052, 0.5915], ["Ga", 0.6663, 0.3324, 0.5891], ["Ga", 0.8383, 0.6689, 0.5903], ["Ga", 0.8368, 0.1705, 0.5882], ["N", 0.1664, 0.6678, 0.576], ["N", 0.3371, 0.0031, 0.5747], ["N", 0.1659, 0.1651, 0.5736], ["N", 0.3362, 0.5038, 0.5733], ["N", 0.5048, 0.8373, 0.5771], ["N", 0.5027, 0.3349, 0.5734], ["N", 0.6708, 0.6699, 0.5762], ["N", 0.8305, 0.0009, 0.5761], ["N", 0.6694, 0.1669, 0.5755], ["N", 0.8361, 0.5016, 0.5757], ["N", 0.0, 0.8339, 0.5751], ["N", 0.003, 0.3342, 0.5744], ["Ga", 0.1647, 0.6671, 0.5337], ["Ga", 0.3341, 0.9999, 0.5341], ["Ga", 0.1657, 0.1648, 0.5332], ["Ga", 0.3338, 0.4997, 0.5323], ["Ga", 0.504, 0.8369, 0.5345], ["Ga", 0.501, 0.333, 0.5331], ["Ga", 0.6689, 0.6688, 0.5347], ["Ga", 0.833, 0.9999, 0.535], ["Ga", 0.6668, 0.1666, 0.5347], ["Ga", 0.8329, 0.5005, 0.5346], ["Ga", 0.9996, 0.8333, 0.5346], ["Ga", 0.9993, 0.3329, 0.5335], ["N", 0.0, 0.5, 0.5208], ["N", 0.1667, 0.8333, 0.5208], ["N", 0.0, 0.0, 0.5208], ["N", 0.1667, 0.3333, 0.5208], ["N", 0.3333, 0.6667, 0.5208], ["N", 0.3333, 0.1667, 0.5208], ["N", 0.5, 0.5, 0.5208], ["N", 0.6667, 0.8333, 0.5208], ["N", 0.5, 0.0, 0.5208], ["N", 0.6667, 0.3333, 0.5208], ["N", 0.8333, 0.6667, 0.5208], ["N", 0.8333, 0.1667, 0.5208], ["Ga", 0.0, 0.5, 0.4797], ["Ga", 0.1667, 0.8333, 0.4797], ["Ga", 0.0, 0.0, 0.4797], ["Ga", 0.1667, 0.3333, 0.4797], ["Ga", 0.3333, 0.6667, 0.4797], ["Ga", 0.3333, 0.1667, 0.4797], ["Ga", 0.5, 0.5, 0.4797], ["Ga", 0.6667, 0.8333, 0.4797], ["Ga", 0.5, 0.0, 0.4797], ["Ga", 0.6667, 0.3333, 0.4797], ["Ga", 0.8333, 0.6667, 0.4797], ["Ga", 0.8333, 0.1667, 0.4797], ["N", 0.1667, 0.6667, 0.4663], ["N", 0.3333, 1.0, 0.4663], ["N", 0.1667, 0.1667, 0.4663], ["N", 0.3333, 0.5, 0.4663], ["N", 0.5, 0.8333, 0.4663], ["N", 0.5, 0.3333, 0.4663], ["N", 0.6667, 0.6667, 0.4663], ["N", 0.8333, 1.0, 0.4663], ["N", 0.6667, 0.1667, 0.4663], ["N", 0.8333, 0.5, 0.4663], ["N", 0.0, 0.8333, 0.4663], ["N", 1.0, 0.3333, 0.4663], ["Ga", 0.1667, 0.6667, 0.4252], ["Ga", 0.3333, 1.0, 0.4252], ["Ga", 0.1667, 0.1667, 0.4252], ["Ga", 0.3333, 0.5, 0.4252], ["Ga", 0.5, 0.8333, 0.4252], ["Ga", 0.5, 0.3333, 0.4252], ["Ga", 0.6667, 0.6667, 0.4252], ["Ga", 0.8333, 1.0, 0.4252], ["Ga", 0.6667, 0.1667, 0.4252], ["Ga", 0.8333, 0.5, 0.4252], ["Ga", 0.0, 0.8333, 0.4252], ["Ga", 1.0, 0.3333, 0.4252], ["N", 0.0, 0.5, 0.4118], ["N", 0.1667, 0.8333, 0.4118], ["N", 0.0, 0.0, 0.4118], ["N", 0.1667, 0.3333, 0.4118], ["N", 0.3333, 0.6667, 0.4118], ["N", 0.3333, 0.1667, 0.4118], ["N", 0.5, 0.5, 0.4118], ["N", 0.6667, 0.8333, 0.4118], ["N", 0.5, 0.0, 0.4118], ["N", 0.6667, 0.3333, 0.4118], ["N", 0.8333, 0.6667, 0.4118], ["N", 0.8333, 0.1667, 0.4118], ["Ga", 0.0, 0.5, 0.3707], ["Ga", 0.1667, 0.8333, 0.3707], ["Ga", 0.0, 0.0, 0.3707], ["Ga", 0.1667, 0.3333, 0.3707], ["Ga", 0.3333, 0.6667, 0.3707], ["Ga", 0.3333, 0.1667, 0.3707], ["Ga", 0.5, 0.5, 0.3707], ["Ga", 0.6667, 0.8333, 0.3707], ["Ga", 0.5, 0.0, 0.3707], ["Ga", 0.6667, 0.3333, 0.3707], ["Ga", 0.8333, 0.6667, 0.3707], ["Ga", 0.8333, 0.1667, 0.3707], ["N", 0.1667, 0.6667, 0.3573], ["N", 0.3333, 1.0, 0.3573], ["N", 0.1667, 0.1667, 0.3573], ["N", 0.3333, 0.5, 0.3573], ["N", 0.5, 0.8333, 0.3573], ["N", 0.5, 0.3333, 0.3573], ["N", 0.6667, 0.6667, 0.3573], ["N", 0.8333, 1.0, 0.3573], ["N", 0.6667, 0.1667, 0.3573], ["N", 0.8333, 0.5, 0.3573], ["N", 0.0, 0.8333, 0.3573], ["N", 1.0, 0.3333, 0.3573], ["H", 0.3333, 1.0, 0.3359], ["H", 0.1667, 0.1667, 0.3359], ["H", 0.3333, 0.5, 0.3359], ["H", 0.5, 0.8333, 0.3359], ["H", 0.6667, 0.6667, 0.3359], ["H", 0.6667, 0.1667, 0.3359], ["H", 0.8333, 0.5, 0.3359], ["H", 0.0, 0.8333, 0.3359], ["H", 1.0, 0.3333, 0.3359], ["Ga", 0.0028, 0.5001, 0.9968], ["Ga", 0.1646, 0.8306, 0.0021], ["Ga", 0.999, 0.9978, 0.0027], ["Ga", 0.1673, 0.3332, 0.001], ["Ga", 0.3362, 0.6683, 0.9976], ["Ga", 0.3341, 0.1691, 0.0016], ["Ga", 0.4969, 0.4968, 0.0006], ["Ga", 0.6697, 0.8349, 0.9995], ["Ga", 0.5007, 0.9973, 0.0067], ["Ga", 0.6674, 0.3333, 0.9985], ["Ga", 0.8354, 0.6675, 0.0019], ["Ga", 0.8344, 0.1647, 0.9975], ["N", 0.1677, 0.6653, 0.0126], ["N", 0.3333, 1.0, 0.0131], ["N", 0.1652, 0.1651, 0.0144], ["N", 0.3326, 0.5019, 0.0136], ["N", 0.5007, 0.8313, 0.0142], ["N", 0.503, 0.3331, 0.014], ["N", 0.6657, 0.664, 0.0127], ["N", 0.8349, 0.0018, 0.014], ["N", 0.6677, 0.1659, 0.0129], ["N", 0.8361, 0.4997, 0.0125], ["N", 0.0003, 0.8326, 0.0155], ["N", 0.9996, 0.3334, 0.0121], ["Ga", 0.1666, 0.665, 0.0538], ["Ga", 0.3322, 0.0001, 0.0554], ["Ga", 0.1661, 0.1668, 0.0551], ["Ga", 0.3332, 0.5007, 0.0544], ["Ga", 0.4998, 0.8309, 0.0552], ["Ga", 0.5015, 0.3341, 0.0546], ["Ga", 0.6664, 0.6663, 0.0543], ["Ga", 0.8332, 0.0007, 0.0545], ["Ga", 0.6691, 0.1686, 0.0547], ["Ga", 0.8345, 0.4998, 0.0539], ["Ga", 0.9997, 0.8331, 0.0557], ["Ga", 0.9998, 0.3337, 0.0536], ["N", 0.0, 0.5, 0.0679], ["N", 0.1667, 0.8333, 0.0679], ["N", 0.0, 0.0, 0.0679], ["N", 0.1667, 0.3333, 0.0679], ["N", 0.3333, 0.6667, 0.0679], ["N", 0.3333, 0.1667, 0.0679], ["N", 0.5, 0.5, 0.0679], ["N", 0.6667, 0.8333, 0.0679], ["N", 0.5, 0.0, 0.0679], ["N", 0.6667, 0.3333, 0.0679], ["N", 0.8333, 0.6667, 0.0679], ["N", 0.8333, 0.1667, 0.0679], ["Ga", 0.0, 0.5, 0.109], ["Ga", 0.1667, 0.8333, 0.109], ["Ga", 0.0, 0.0, 0.109], ["Ga", 0.1667, 0.3333, 0.109], ["Ga", 0.3333, 0.6667, 0.109], ["Ga", 0.3333, 0.1667, 0.109], ["Ga", 0.5, 0.5, 0.109], ["Ga", 0.6667, 0.8333, 0.109], ["Ga", 0.5, 0.0, 0.109], ["Ga", 0.6667, 0.3333, 0.109], ["Ga", 0.8333, 0.6667, 0.109], ["Ga", 0.8333, 0.1667, 0.109], ["N", 0.1667, 0.6667, 0.1224], ["N", 0.3333, 1.0, 0.1224], ["N", 0.1667, 0.1667, 0.1224], ["N", 0.3333, 0.5, 0.1224], ["N", 0.5, 0.8333, 0.1224], ["N", 0.5, 0.3333, 0.1224], ["N", 0.6667, 0.6667, 0.1224], ["N", 0.8333, 1.0, 0.1224], ["N", 0.6667, 0.1667, 0.1224], ["N", 0.8333, 0.5, 0.1224], ["N", 0.0, 0.8333, 0.1224], ["N", 1.0, 0.3333, 0.1224], ["Ga", 0.1667, 0.6667, 0.1635], ["Ga", 0.3333, 1.0, 0.1635], ["Ga", 0.1667, 0.1667, 0.1635], ["Ga", 0.3333, 0.5, 0.1635], ["Ga", 0.5, 0.8333, 0.1635], ["Ga", 0.5, 0.3333, 0.1635], ["Ga", 0.6667, 0.6667, 0.1635], ["Ga", 0.8333, 1.0, 0.1635], ["Ga", 0.6667, 0.1667, 0.1635], ["Ga", 0.8333, 0.5, 0.1635], ["Ga", 0.0, 0.8333, 0.1635], ["Ga", 1.0, 0.3333, 0.1635], ["N", 0.0, 0.5, 0.1769], ["N", 0.1667, 0.8333, 0.1769], ["N", 0.0, 0.0, 0.1769], ["N", 0.1667, 0.3333, 0.1769], ["N", 0.3333, 0.6667, 0.1769], ["N", 0.3333, 0.1667, 0.1769], ["N", 0.5, 0.5, 0.1769], ["N", 0.6667, 0.8333, 0.1769], ["N", 0.5, 0.0, 0.1769], ["N", 0.6667, 0.3333, 0.1769], ["N", 0.8333, 0.6667, 0.1769], ["N", 0.8333, 0.1667, 0.1769], ["Ga", 0.0, 0.5, 0.218], ["Ga", 0.1667, 0.8333, 0.218], ["Ga", 0.0, 0.0, 0.218], ["Ga", 0.1667, 0.3333, 0.218], ["Ga", 0.3333, 0.6667, 0.218], ["Ga", 0.3333, 0.1667, 0.218], ["Ga", 0.5, 0.5, 0.218], ["Ga", 0.6667, 0.8333, 0.218], ["Ga", 0.5, 0.0, 0.218], ["Ga", 0.6667, 0.3333, 0.218], ["Ga", 0.8333, 0.6667, 0.218], ["Ga", 0.8333, 0.1667, 0.218], ["N", 0.1667, 0.6667, 0.2314], ["N", 0.3333, 1.0, 0.2314], ["N", 0.1667, 0.1667, 0.2314], ["N", 0.3333, 0.5, 0.2314], ["N", 0.5, 0.8333, 0.2314], ["N", 0.5, 0.3333, 0.2314], ["N", 0.6667, 0.6667, 0.2314], ["N", 0.8333, 1.0, 0.2314], ["N", 0.6667, 0.1667, 0.2314], ["N", 0.8333, 0.5, 0.2314], ["N", 0.0, 0.8333, 0.2314], ["N", 1.0, 0.3333, 0.2314], ["H", 0.3333, 1.0, 0.2528], ["H", 0.1667, 0.1667, 0.2528], ["H", 0.3333, 0.5, 0.2528], ["H", 0.5, 0.8333, 0.2528], ["H", 0.6667, 0.6667, 0.2528], ["H", 0.6667, 0.1667, 0.2528], ["H", 0.8333, 0.5, 0.2528], ["H", 0.0, 0.8333, 0.2528], ["H", 1.0, 0.3333, 0.2528], ["O", 0.8425, 0.3, 0.8377], ["P", 0.4697, 0.0043, 0.7693], ["O", 0.3448, 0.1779, 0.8181], ["O", 0.5054, 0.9725, 0.8816], ["O", 0.8353, 0.1636, 0.9593], ["O", 0.5754, 0.3649, 0.7296], ["O", 0.4016, 0.5992, 0.8948], ["Mg", 0.0101, 0.852, 0.6438], ["O", 0.868, 0.7406, 0.8118], ["O", 0.991, 0.7465, 0.7677], ["P", 0.3248, 0.3238, 0.9513], ["Mg", 0.8289, 0.9754, 0.9373], ["Mg", 0.6794, 0.1803, 0.9395], ["O", 0.4868, 0.8262, 0.826], ["O", 0.5923, 0.387, 0.8138], ["O", 0.8343, 0.3492, 0.6654], ["Mg", 0.7287, 0.5632, 0.7124], ["P", 0.945, 0.3379, 0.6469], ["O", 0.2445, 0.8921, 0.8509], ["O", 0.339, 0.2216, 0.7552], ["P", 0.2487, 0.5009, 0.8866], ["Mg", 0.4836, 0.3279, 0.6881], ["Mg", 0.4385, 0.962, 0.8418], ["Mg", 0.3963, 0.9834, 0.706], ["O", 0.1704, 0.9709, 0.675], ["O", 0.0958, 0.9567, 0.7989], ["O", 0.2834, 0.8126, 0.9099], ["Mg", 0.0573, 0.7387, 0.7286], ["O", 0.1274, 0.6178, 0.812], ["Mg", 0.134, 0.6915, 0.8493], ["O", 0.6639, 0.3303, 0.6264], ["O", 0.5844, 0.1577, 0.7728], ["O", 0.6991, 0.7048, 0.7268], ["O", 0.1749, 0.864, 0.6264], ["O", 0.0505, 0.9151, 0.7216], ["O", 0.3901, 0.6715, 0.7326], ["P", 0.3383, 0.3438, 0.6346], ["Mg", 0.2013, 0.3471, 0.6955], ["P", 0.2463, 0.6458, 0.7268], ["O", 0.4773, 0.3143, 0.8616], ["Mg", 0.7006, 0.5849, 0.829], ["Mg", 0.1801, 0.4766, 0.8251], ["Mg", 0.7521, 0.0596, 0.8898], ["O", 0.7922, 0.5048, 0.8543], ["O", 0.5648, 0.6533, 0.8389], ["P", 0.5082, 0.7073, 0.8154], ["P", 0.8443, 0.612, 0.8789], ["Mg", 0.0017, 0.2981, 0.9335], ["O", 0.4524, 0.4584, 0.9628], ["Mg", 0.6221, 0.1744, 0.653], ["Mg", 0.1536, 0.9016, 0.8891], ["O", 0.6844, 0.3346, 0.9608], ["Mg", 0.279, 0.0729, 0.7802], ["O", 0.9444, 0.1286, 0.9113], ["O", 0.3567, 0.0609, 0.9046], ["O", 0.9054, 0.563, 0.7133], ["O", 0.9877, 0.0002, 0.6266], ["O", 0.0508, 0.3446, 0.6676], ["Mg", 0.5238, 0.8043, 0.937], ["P", 0.0057, 0.8347, 0.9514], ["Mg", 0.8548, 0.8825, 0.7299], ["O", 0.58, 0.0153, 0.7123], ["O", 0.2156, 0.3587, 0.8743], ["O", 0.2127, 0.3483, 0.6226], ["O", 0.462, 0.1425, 0.6777], ["O", 0.8147, 0.5257, 0.9056], ["Mg", 0.7356, 0.3185, 0.8702], ["O", 0.0116, 0.8459, 0.9204], ["Mg", 0.5992, 0.7126, 0.8812], ["O", 0.2411, 0.7615, 0.7087], ["O", 0.3225, 0.193, 0.9638], ["O", 0.5071, 0.9893, 0.934], ["Mg", 0.3281, 0.0296, 0.6462], ["O", 0.7544, 0.2302, 0.9026], ["Mg", 0.8366, 0.5008, 0.944], ["O", 0.8017, 0.2423, 0.72], ["O", 0.0025, 0.4668, 0.627], ["Mg", 0.7826, 0.4867, 0.6498], ["Mg", 0.7165, 0.2795, 0.8044], ["Mg", 0.3001, 0.7372, 0.7911], ["O", 0.1514, 0.4783, 0.9122], ["O", 0.7964, 0.1144, 0.8039], ["O", 0.0022, 0.7082, 0.8744], ["O", 0.0468, 0.2776, 0.8212], ["O", 0.3758, 0.3862, 0.7164], ["O", 0.8296, 0.4105, 0.7763], ["Mg", 0.7098, 0.3124, 0.7463], ["Mg", 0.0476, 0.1631, 0.8772], ["O", 0.3393, 0.2094, 0.6247], ["P", 0.737, 0.084, 0.7115], ["O", 0.4917, 0.0221, 0.6286], ["O", 0.3505, 0.6957, 0.9603], ["O", 0.6513, 0.5068, 0.6741], ["O", 0.4759, 0.4791, 0.6245], ["Mg", 0.545, 0.6643, 0.7507], ["O", 0.7891, 0.0179, 0.7338], ["O", 0.8829, 0.9023, 0.7718], ["O", 0.8771, 0.6903, 0.9618], ["O", 0.1391, 0.8405, 0.9634], ["O", 0.3655, 0.9932, 0.7465], ["O", 0.3694, 0.9538, 0.7956], ["O", 0.8707, 0.1001, 0.8541], ["O", 0.1507, 0.0686, 0.8721], ["O", 0.6104, 0.7535, 0.7904], ["O", 0.3621, 0.5947, 0.8045], ["Mg", 0.1807, 0.013, 0.8362], ["O", 0.8689, 0.1992, 0.629], ["O", 0.1854, 0.3218, 0.9615], ["O", 0.922, 0.9066, 0.6791], ["O", 0.4863, 0.4792, 0.7641], ["O", 0.6723, 0.8721, 0.907], ["O", 0.2069, 0.5694, 0.8626], ["O", 0.7823, 0.0748, 0.6815], ["O", 0.5593, 0.1728, 0.8358], ["Mg", 0.9959, 0.5757, 0.7819], ["P", 0.8919, 0.1966, 0.8287], ["Mg", 0.3274, 0.2149, 0.8885], ["O", 0.3275, 0.3191, 0.9203], ["Mg", 0.6536, 0.6432, 0.647], ["Mg", 0.7325, 0.9598, 0.777], ["P", 0.4886, 0.2658, 0.8323], ["O", 0.982, 0.9532, 0.9635], ["O", 0.1052, 0.1421, 0.6985], ["Mg", 0.1906, 0.6442, 0.9365], ["P", 0.4394, 0.3628, 0.7434], ["O", 0.8389, 0.6662, 0.6297], ["O", 0.6784, 0.8205, 0.6313], ["P", 0.954, 0.8339, 0.7878], ["P", 0.4149, 0.9608, 0.9072], ["O", 0.6759, 0.8482, 0.9626], ["O", 0.0106, 0.5059, 0.9577], ["O", 0.1545, 0.4984, 0.7132], ["O", 0.5283, 0.9072, 0.7672], ["Mg", 0.95, 0.4199, 0.703], ["O", 0.1726, 0.6513, 0.7548], ["Mg", 0.8394, 0.9916, 0.6512], ["O", 0.336, 0.3475, 0.6659], ["O", 0.761, 0.687, 0.8761], ["P", 0.0697, 0.9938, 0.6935]]}, "structure_after_r2scan": {"lattice_angstrom": [[9.567, 5.524, 0.0], [-9.567, 5.524, 0.0], [0.0, 0.0, 47.663]], "sites_fractional": [["Ga", 0.998, 0.4951, 0.5885], ["Ga", 0.1666, 0.839, 0.5897], ["Ga", 0.997, 0.0001, 0.5896], ["Ga", 0.1667, 0.3313, 0.5847], ["Ga", 0.334, 0.669, 0.5822], ["Ga", 0.3327, 0.1679, 0.5856], ["Ga", 0.5007, 0.4992, 0.5854], ["Ga", 0.6688, 0.8326, 0.593], ["Ga", 0.4985, 0.0039, 0.5917], ["Ga", 0.664, 0.3306, 0.5901], ["Ga", 0.8351, 0.666, 0.5909], ["Ga", 0.8338, 0.1684, 0.5883], ["N", 0.1643, 0.6663, 0.5763], ["N", 0.3344, 0.0018, 0.5747], ["N", 0.1639, 0.1636, 0.5737], ["N", 0.3344, 0.5026, 0.5733], ["N", 0.5027, 0.8363, 0.577], ["N", 0.5008, 0.3336, 0.5738], ["N", 0.6682, 0.6674, 0.5762], ["N", 0.8284, 0.9997, 0.576], ["N", 0.667, 0.1659, 0.5756], ["N", 0.8341, 0.4995, 0.5761], ["N", 0.9967, 0.8319, 0.5753], ["N", 0.0007, 0.3323, 0.5743], ["Ga", 0.1644, 0.667, 0.534], ["Ga", 0.3339, 0.9999, 0.5343], ["Ga", 0.1655, 0.1645, 0.5334], ["Ga", 0.3338, 0.4997, 0.5325], ["Ga", 0.5036, 0.8368, 0.5348], ["Ga", 0.501, 0.3329, 0.5335], ["Ga", 0.6687, 0.6684, 0.5349], ["Ga", 0.8326, 0.9998, 0.5351], ["Ga", 0.6664, 0.1666, 0.5349], ["Ga", 0.8326, 0.5003, 0.535], ["Ga", 0.999, 0.833, 0.5349], ["Ga", 0.9989, 0.3327, 0.5336], ["N", 0.0, 0.5, 0.5208], ["N", 0.1667, 0.8333, 0.5208], ["N", 0.0, 0.0, 0.5208], ["N", 0.1667, 0.3333, 0.5208], ["N", 0.3333, 0.6667, 0.5208], ["N", 0.3333, 0.1667, 0.5208], ["N", 0.5, 0.5, 0.5208], ["N", 0.6667, 0.8333, 0.5208], ["N", 0.5, 0.0, 0.5208], ["N", 0.6667, 0.3333, 0.5208], ["N", 0.8333, 0.6667, 0.5208], ["N", 0.8333, 0.1667, 0.5208], ["Ga", 0.0, 0.5, 0.4797], ["Ga", 0.1667, 0.8333, 0.4797], ["Ga", 0.0, 0.0, 0.4797], ["Ga", 0.1667, 0.3333, 0.4797], ["Ga", 0.3333, 0.6667, 0.4797], ["Ga", 0.3333, 0.1667, 0.4797], ["Ga", 0.5, 0.5, 0.4797], ["Ga", 0.6667, 0.8333, 0.4797], ["Ga", 0.5, 0.0, 0.4797], ["Ga", 0.6667, 0.3333, 0.4797], ["Ga", 0.8333, 0.6667, 0.4797], ["Ga", 0.8333, 0.1667, 0.4797], ["N", 0.1667, 0.6667, 0.4663], ["N", 0.3333, 1.0, 0.4663], ["N", 0.1667, 0.1667, 0.4663], ["N", 0.3333, 0.5, 0.4663], ["N", 0.5, 0.8333, 0.4663], ["N", 0.5, 0.3333, 0.4663], ["N", 0.6667, 0.6667, 0.4663], ["N", 0.8333, 1.0, 0.4663], ["N", 0.6667, 0.1667, 0.4663], ["N", 0.8333, 0.5, 0.4663], ["N", 0.0, 0.8333, 0.4663], ["N", 1.0, 0.3333, 0.4663], ["Ga", 0.1667, 0.6667, 0.4252], ["Ga", 0.3333, 1.0, 0.4252], ["Ga", 0.1667, 0.1667, 0.4252], ["Ga", 0.3333, 0.5, 0.4252], ["Ga", 0.5, 0.8333, 0.4252], ["Ga", 0.5, 0.3333, 0.4252], ["Ga", 0.6667, 0.6667, 0.4252], ["Ga", 0.8333, 1.0, 0.4252], ["Ga", 0.6667, 0.1667, 0.4252], ["Ga", 0.8333, 0.5, 0.4252], ["Ga", 0.0, 0.8333, 0.4252], ["Ga", 1.0, 0.3333, 0.4252], ["N", 0.0, 0.5, 0.4118], ["N", 0.1667, 0.8333, 0.4118], ["N", 0.0, 0.0, 0.4118], ["N", 0.1667, 0.3333, 0.4118], ["N", 0.3333, 0.6667, 0.4118], ["N", 0.3333, 0.1667, 0.4118], ["N", 0.5, 0.5, 0.4118], ["N", 0.6667, 0.8333, 0.4118], ["N", 0.5, 0.0, 0.4118], ["N", 0.6667, 0.3333, 0.4118], ["N", 0.8333, 0.6667, 0.4118], ["N", 0.8333, 0.1667, 0.4118], ["Ga", 0.0, 0.5, 0.3707], ["Ga", 0.1667, 0.8333, 0.3707], ["Ga", 0.0, 0.0, 0.3707], ["Ga", 0.1667, 0.3333, 0.3707], ["Ga", 0.3333, 0.6667, 0.3707], ["Ga", 0.3333, 0.1667, 0.3707], ["Ga", 0.5, 0.5, 0.3707], ["Ga", 0.6667, 0.8333, 0.3707], ["Ga", 0.5, 0.0, 0.3707], ["Ga", 0.6667, 0.3333, 0.3707], ["Ga", 0.8333, 0.6667, 0.3707], ["Ga", 0.8333, 0.1667, 0.3707], ["N", 0.1667, 0.6667, 0.3573], ["N", 0.3333, 1.0, 0.3573], ["N", 0.1667, 0.1667, 0.3573], ["N", 0.3333, 0.5, 0.3573], ["N", 0.5, 0.8333, 0.3573], ["N", 0.5, 0.3333, 0.3573], ["N", 0.6667, 0.6667, 0.3573], ["N", 0.8333, 1.0, 0.3573], ["N", 0.6667, 0.1667, 0.3573], ["N", 0.8333, 0.5, 0.3573], ["N", 0.0, 0.8333, 0.3573], ["N", 1.0, 0.3333, 0.3573], ["H", 0.3333, 1.0, 0.3359], ["H", 0.1667, 0.1667, 0.3359], ["H", 0.3333, 0.5, 0.3359], ["H", 0.5, 0.8333, 0.3359], ["H", 0.6667, 0.6667, 0.3359], ["H", 0.6667, 0.1667, 0.3359], ["H", 0.8333, 0.5, 0.3359], ["H", 0.0, 0.8333, 0.3359], ["H", 1.0, 0.3333, 0.3359], ["Ga", 0.0028, 0.5019, 0.9971], ["Ga", 0.1649, 0.8311, 0.0019], ["Ga", 0.9988, 0.9987, 0.0022], ["Ga", 0.1697, 0.3336, 0.0], ["Ga", 0.3349, 0.6667, 0.9981], ["Ga", 0.3348, 0.1696, 0.0016], ["Ga", 0.4982, 0.4978, 0.0003], ["Ga", 0.6715, 0.836, 0.9982], ["Ga", 0.5013, 0.9984, 0.0061], ["Ga", 0.6662, 0.3344, 0.9986], ["Ga", 0.8352, 0.6671, 0.0024], ["Ga", 0.8356, 0.1685, 0.9971], ["N", 0.1686, 0.667, 0.0131], ["N", 0.3335, 0.0002, 0.0131], ["N", 0.1655, 0.1648, 0.0142], ["N", 0.334, 0.5017, 0.0137], ["N", 0.5022, 0.8323, 0.0135], ["N", 0.5025, 0.334, 0.0144], ["N", 0.6663, 0.6655, 0.0128], ["N", 0.8347, 0.0032, 0.0134], ["N", 0.6675, 0.1673, 0.0131], ["N", 0.8354, 0.4996, 0.0131], ["N", 0.0005, 0.8333, 0.0155], ["N", 0.0029, 0.3353, 0.012], ["Ga", 0.1665, 0.6653, 0.0538], ["Ga", 0.3323, 0.0002, 0.0551], ["Ga", 0.166, 0.1669, 0.0548], ["Ga", 0.3332, 0.5003, 0.0542], ["Ga", 0.5001, 0.8311, 0.0546], ["Ga", 0.5014, 0.3343, 0.0546], ["Ga", 0.6662, 0.6664, 0.054], ["Ga", 0.833, 0.0009, 0.054], ["Ga", 0.6688, 0.1687, 0.0544], ["Ga", 0.8342, 0.4996, 0.0539], ["Ga", 0.9997, 0.8333, 0.0556], ["Ga", 0.0005, 0.334, 0.0532], ["N", 0.0, 0.5, 0.0679], ["N", 0.1667, 0.8333, 0.0679], ["N", 0.0, 0.0, 0.0679], ["N", 0.1667, 0.3333, 0.0679], ["N", 0.3333, 0.6667, 0.0679], ["N", 0.3333, 0.1667, 0.0679], ["N", 0.5, 0.5, 0.0679], ["N", 0.6667, 0.8333, 0.0679], ["N", 0.5, 0.0, 0.0679], ["N", 0.6667, 0.3333, 0.0679], ["N", 0.8333, 0.6667, 0.0679], ["N", 0.8333, 0.1667, 0.0679], ["Ga", 0.0, 0.5, 0.109], ["Ga", 0.1667, 0.8333, 0.109], ["Ga", 0.0, 0.0, 0.109], ["Ga", 0.1667, 0.3333, 0.109], ["Ga", 0.3333, 0.6667, 0.109], ["Ga", 0.3333, 0.1667, 0.109], ["Ga", 0.5, 0.5, 0.109], ["Ga", 0.6667, 0.8333, 0.109], ["Ga", 0.5, 0.0, 0.109], ["Ga", 0.6667, 0.3333, 0.109], ["Ga", 0.8333, 0.6667, 0.109], ["Ga", 0.8333, 0.1667, 0.109], ["N", 0.1667, 0.6667, 0.1224], ["N", 0.3333, 1.0, 0.1224], ["N", 0.1667, 0.1667, 0.1224], ["N", 0.3333, 0.5, 0.1224], ["N", 0.5, 0.8333, 0.1224], ["N", 0.5, 0.3333, 0.1224], ["N", 0.6667, 0.6667, 0.1224], ["N", 0.8333, 1.0, 0.1224], ["N", 0.6667, 0.1667, 0.1224], ["N", 0.8333, 0.5, 0.1224], ["N", 0.0, 0.8333, 0.1224], ["N", 1.0, 0.3333, 0.1224], ["Ga", 0.1667, 0.6667, 0.1635], ["Ga", 0.3333, 1.0, 0.1635], ["Ga", 0.1667, 0.1667, 0.1635], ["Ga", 0.3333, 0.5, 0.1635], ["Ga", 0.5, 0.8333, 0.1635], ["Ga", 0.5, 0.3333, 0.1635], ["Ga", 0.6667, 0.6667, 0.1635], ["Ga", 0.8333, 1.0, 0.1635], ["Ga", 0.6667, 0.1667, 0.1635], ["Ga", 0.8333, 0.5, 0.1635], ["Ga", 0.0, 0.8333, 0.1635], ["Ga", 1.0, 0.3333, 0.1635], ["N", 0.0, 0.5, 0.1769], ["N", 0.1667, 0.8333, 0.1769], ["N", 0.0, 0.0, 0.1769], ["N", 0.1667, 0.3333, 0.1769], ["N", 0.3333, 0.6667, 0.1769], ["N", 0.3333, 0.1667, 0.1769], ["N", 0.5, 0.5, 0.1769], ["N", 0.6667, 0.8333, 0.1769], ["N", 0.5, 0.0, 0.1769], ["N", 0.6667, 0.3333, 0.1769], ["N", 0.8333, 0.6667, 0.1769], ["N", 0.8333, 0.1667, 0.1769], ["Ga", 0.0, 0.5, 0.218], ["Ga", 0.1667, 0.8333, 0.218], ["Ga", 0.0, 0.0, 0.218], ["Ga", 0.1667, 0.3333, 0.218], ["Ga", 0.3333, 0.6667, 0.218], ["Ga", 0.3333, 0.1667, 0.218], ["Ga", 0.5, 0.5, 0.218], ["Ga", 0.6667, 0.8333, 0.218], ["Ga", 0.5, 0.0, 0.218], ["Ga", 0.6667, 0.3333, 0.218], ["Ga", 0.8333, 0.6667, 0.218], ["Ga", 0.8333, 0.1667, 0.218], ["N", 0.1667, 0.6667, 0.2314], ["N", 0.3333, 1.0, 0.2314], ["N", 0.1667, 0.1667, 0.2314], ["N", 0.3333, 0.5, 0.2314], ["N", 0.5, 0.8333, 0.2314], ["N", 0.5, 0.3333, 0.2314], ["N", 0.6667, 0.6667, 0.2314], ["N", 0.8333, 1.0, 0.2314], ["N", 0.6667, 0.1667, 0.2314], ["N", 0.8333, 0.5, 0.2314], ["N", 0.0, 0.8333, 0.2314], ["N", 1.0, 0.3333, 0.2314], ["H", 0.3333, 1.0, 0.2528], ["H", 0.1667, 0.1667, 0.2528], ["H", 0.3333, 0.5, 0.2528], ["H", 0.5, 0.8333, 0.2528], ["H", 0.6667, 0.6667, 0.2528], ["H", 0.6667, 0.1667, 0.2528], ["H", 0.8333, 0.5, 0.2528], ["H", 0.0, 0.8333, 0.2528], ["H", 1.0, 0.3333, 0.2528], ["O", 0.8249, 0.2911, 0.839], ["P", 0.4499, 0.9782, 0.7703], ["O", 0.3213, 0.1459, 0.8173], ["O", 0.4933, 0.9727, 0.8842], ["O", 0.8231, 0.1772, 0.9599], ["O", 0.5584, 0.3569, 0.7301], ["O", 0.3598, 0.5646, 0.8929], ["Mg", 0.0017, 0.848, 0.6442], ["O", 0.8451, 0.7187, 0.8111], ["O", 0.961, 0.726, 0.7662], ["P", 0.3353, 0.3245, 0.9512], ["Mg", 0.8051, 0.9043, 0.9289], ["Mg", 0.6633, 0.1779, 0.9408], ["O", 0.506, 0.8219, 0.8335], ["O", 0.566, 0.355, 0.8131], ["O", 0.8318, 0.3462, 0.6657], ["Mg", 0.7123, 0.5565, 0.7134], ["P", 0.9394, 0.3317, 0.6467], ["O", 0.2277, 0.8635, 0.852], ["O", 0.3236, 0.2067, 0.7549], ["P", 0.207, 0.4624, 0.8865], ["Mg", 0.4711, 0.3208, 0.6887], ["Mg", 0.4245, 0.9387, 0.8439], ["Mg", 0.3773, 0.9709, 0.7069], ["O", 0.1586, 0.9621, 0.676], ["O", 0.0774, 0.9301, 0.7984], ["O", 0.2741, 0.7971, 0.9117], ["Mg", 0.0406, 0.7284, 0.728], ["O", 0.0946, 0.5935, 0.8112], ["Mg", 0.1048, 0.665, 0.8492], ["O", 0.6597, 0.3265, 0.6273], ["O", 0.5549, 0.1342, 0.7738], ["O", 0.6794, 0.6955, 0.7282], ["O", 0.1681, 0.864, 0.6265], ["O", 0.0332, 0.9053, 0.722], ["O", 0.363, 0.6519, 0.7351], ["P", 0.3325, 0.3408, 0.6349], ["Mg", 0.1859, 0.3366, 0.6954], ["P", 0.223, 0.6293, 0.7267], ["O", 0.4456, 0.285, 0.8606], ["Mg", 0.6712, 0.5536, 0.8237], ["Mg", 0.1528, 0.4576, 0.8239], ["Mg", 0.712, 0.0286, 0.8895], ["O", 0.756, 0.4975, 0.8549], ["O", 0.5436, 0.6188, 0.8391], ["P", 0.4983, 0.6972, 0.8184], ["P", 0.8205, 0.5996, 0.8801], ["Mg", 0.9388, 0.253, 0.9256], ["O", 0.4638, 0.4604, 0.9624], ["Mg", 0.616, 0.1656, 0.6541], ["Mg", 0.1354, 0.882, 0.8894], ["O", 0.6764, 0.3388, 0.9609], ["Mg", 0.2612, 0.054, 0.7793], ["O", 0.9046, 0.0783, 0.909], ["O", 0.3278, 0.0409, 0.9063], ["O", 0.8906, 0.56, 0.7107], ["O", 0.9798, 0.9966, 0.6268], ["O", 0.043, 0.3281, 0.6663], ["Mg", 0.5113, 0.8008, 0.9385], ["P", 0.003, 0.8327, 0.9523], ["Mg", 0.8374, 0.8725, 0.7308], ["O", 0.5597, 0.9999, 0.7132], ["O", 0.1764, 0.317, 0.8768], ["O", 0.2083, 0.346, 0.6224], ["O", 0.452, 0.1352, 0.6785], ["O", 0.811, 0.4993, 0.9039], ["Mg", 0.7466, 0.3271, 0.8742], ["O", 0.9954, 0.8364, 0.921], ["Mg", 0.5596, 0.6738, 0.8813], ["O", 0.2248, 0.7475, 0.7085], ["O", 0.3343, 0.1936, 0.9637], ["O", 0.4914, 0.9858, 0.9363], ["Mg", 0.3203, 0.0264, 0.647], ["O", 0.7571, 0.2186, 0.9045], ["Mg", 0.8322, 0.5016, 0.9441], ["O", 0.7767, 0.2307, 0.7197], ["O", 0.0004, 0.461, 0.627], ["Mg", 0.7733, 0.4821, 0.6519], ["Mg", 0.6905, 0.2555, 0.8052], ["Mg", 0.2627, 0.7086, 0.7894], ["O", 0.1131, 0.4448, 0.9125], ["O", 0.7723, 0.1086, 0.8039], ["O", 0.9762, 0.6972, 0.8732], ["O", 0.0225, 0.2581, 0.8214], ["O", 0.3573, 0.3754, 0.717], ["O", 0.7987, 0.3889, 0.7766], ["Mg", 0.6767, 0.2869, 0.7474], ["Mg", 0.0111, 0.1206, 0.8752], ["O", 0.3345, 0.2069, 0.6249], ["P", 0.7167, 0.0726, 0.7113], ["O", 0.484, 0.0191, 0.6287], ["O", 0.3427, 0.6833, 0.9607], ["O", 0.6374, 0.501, 0.6748], ["O", 0.4706, 0.4764, 0.6249], ["Mg", 0.5249, 0.654, 0.7523], ["O", 0.7771, 0.0116, 0.7328], ["O", 0.8657, 0.8917, 0.7727], ["O", 0.8726, 0.6896, 0.9626], ["O", 0.1379, 0.8425, 0.9634], ["O", 0.341, 0.9656, 0.7481], ["O", 0.3521, 0.9179, 0.7966], ["O", 0.8391, 0.0793, 0.8534], ["O", 0.1269, 0.0404, 0.8711], ["O", 0.5948, 0.739, 0.7925], ["O", 0.3451, 0.6005, 0.8078], ["Mg", 0.1633, 0.9823, 0.836], ["O", 0.8575, 0.1935, 0.6287], ["O", 0.1992, 0.3228, 0.9618], ["O", 0.9092, 0.8983, 0.6788], ["O", 0.4639, 0.4655, 0.7651], ["O", 0.6311, 0.8372, 0.9054], ["O", 0.1573, 0.5241, 0.8625], ["O", 0.7572, 0.0666, 0.6806], ["O", 0.5349, 0.1445, 0.8357], ["Mg", 0.9631, 0.5554, 0.7812], ["P", 0.8681, 0.1836, 0.8292], ["Mg", 0.2975, 0.1986, 0.8882], ["O", 0.3399, 0.3185, 0.9202], ["Mg", 0.6461, 0.6406, 0.6478], ["Mg", 0.7166, 0.9473, 0.7788], ["P", 0.4636, 0.2351, 0.8322], ["O", 0.9801, 0.9516, 0.9636], ["O", 0.0902, 0.1323, 0.6987], ["Mg", 0.1818, 0.6193, 0.9365], ["P", 0.4203, 0.3509, 0.7438], ["O", 0.8313, 0.6606, 0.6302], ["O", 0.6723, 0.8172, 0.6311], ["P", 0.9321, 0.8147, 0.7875], ["P", 0.3962, 0.9504, 0.9093], ["O", 0.6726, 0.8391, 0.9611], ["O", 0.0073, 0.5221, 0.9591], ["O", 0.1335, 0.4837, 0.7125], ["O", 0.5203, 0.8927, 0.7664], ["Mg", 0.9284, 0.4101, 0.7042], ["O", 0.1405, 0.6312, 0.7537], ["Mg", 0.8306, 0.9894, 0.6516], ["O", 0.3264, 0.3416, 0.6661], ["O", 0.7397, 0.6733, 0.8861], ["P", 0.0551, 0.9843, 0.6939]]}, "definitions": "The barrier for holes is the channel's valence edge less the insulator's, and that for electrons is the insulator's conduction edge less the channel's. By our own rule, the glass's valence edge passes over one filled level for every 20 anions, which in oxides usually puts it 0.2 to 0.7 eV under the highest, and with nitrogen can put it further. Its conduction edge passes over up to as many empty levels that are spread over fewer than ten atoms.", "run_times": ["r²SCAN and HSE06 on the channel's crystal (4 atoms): 11 s on 16 vCPUs (Intel Xeon).", "melt, quench and vibrations of the glass with PET-MAD, 6 runs (115 atoms): 2,301 to 2,423 s each on 4 vCPUs (AMD EPYC).", "r²SCAN relaxation of the glass in the DFT code, 6 runs (115 atoms): 158 to 1,501 s each on 16 vCPUs (Intel Xeon).", "levels of the glass in the DFT code, once with HSE06 and twice with dielectric-dependent PBE0, 6 runs (115 atoms): 297 to 558 s each on 16 vCPUs (Intel Xeon).", "melt and quench of the insulator on the channel with PET-MAD, 10 runs (307 atoms): 1,488 to 4,299 s each on 16 vCPUs (AMD EPYC).", "r²SCAN relaxation of the stack in the DFT code, 10 runs (397 atoms): 454 to 1,631 s each on 16 vCPUs (Intel Xeon)."]}